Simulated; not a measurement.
{"film": "amorphous In–Ga–Zn oxide (In:Ga:Zn = 2:1:3)", "defect": "an oxygen vacancy", "method": "Plane-wave PAW DFT in VASP 6.6.1, with the potentials In_d, Ga_d_GW, Zn, O and H, at 450 eV, in a periodic amorphous cell of about 72 metal atoms, made self-consistent at the one k-point (¼, ¼, ¼). Each run begins with a rough one in PBEsol, which in a charged cell gives a BRMIX warning, as it starts from neutral atoms. Every run is a single point at a structure that r²SCAN relaxed in our DFT code, in a cell that a learned potential had quenched. A defect's structure is a minimum from a search about one site. It needn't be the lowest there, nor its charge the stable one. The cell has one defect for about 100 O, and a uniform background cancels any charge. Its O are matched to the perfect film's by the least movement, which also names any vacant site, and a distance from the defect is from the nearest of that site and its H. The O K edge is the absorption of X-rays by one O's 1s electron, in the dipole approximation, as the mean of three polarisations. The cell is made self-consistent, without spin, with a whole 1s electron or half of one taken from that O and from the cell, in the meta-GGA r²SCAN or LAK. With that density held, the empty levels are found at four special k-points. A line's energy is its level, plus the cost in total energy of the whole hole in the same functional, plus one constant for each method, which puts crystalline ZnO's highest peak at 537.6 eV, the median of seven published spectra, which span 1.1 eV. Lines are Gaussians, 1 eV wide at half height, and there are no vibrations or excitations of a second electron. Everything is for 528 to 548 eV. The edge is where the cross-section first reaches 0.25 Mb, the mean energy is weighted by it, and a peak is a maximum that stands out by 3% of the highest. An initial-state shift is the depth of r²SCAN's 1s level with no hole, less the mean in the perfect cell. For that, the levels of the half of the atoms that lie furthest from the defect are aligned with the perfect cell's. The O is the hydroxyl's, or at a vacancy the one within 4 Å whose level the vacancy changes most, up or down. It's compared with the O at the same site of the perfect film. A film's spectrum would be the mean over all its O. The initial-state shifts aren't corrected for the charged defect's periodic images or background. In, Ga and Zn count as bonded to O within 2.65, 2.35 and 2.5 Å, and to H within 2.45, 2.2 and 2.25, and H to O within 1.3.", "film's_making": "The film is modelled by 7 cubic, periodic and stoichiometric cells of 162 atoms, with no surface and no hydrogen of their own. A learned potential cooled each from a melt, at 10 K/ps from 1,900 to 700 K, at no pressure. 3 more of this film's cells were dropped for beginning to crystallise. r²SCAN relaxed the cells to zero pressure, though a cube keeps a shear stress of about 1 GPa, and aged them: it put a vacancy (neutral, and +2) or a proton at each O, or a hydride beside each metal atom, relaxed, undid that and relaxed again, and kept any form that was over 0.04 eV lower with no O–O or metal–metal bond. A wider search can still find lower ones. A sputtered or ALD film isn't made so, and its structure may differ.", "known_errors": "At three sites in r²SCAN with a whole hole, a 3×3×3 mesh in place of the four k-points changed the cross-section by 1% on average, and moved the edge and peaks by at most 0.1 eV, though a faint peak can come or go. No larger cell was tried, and no second code has repeated a spectrum.", "lab_check": "Six measured peaks of crystalline β-Ga₂O₃, In₂O₃ and Mg(OH)₂ were compared with our nearest ones. On the scale that we had fixed beforehand, from the highest peaks of ZnO and MgO, r²SCAN's with a whole hole were 1.0 eV off on average, or 30% of the peaks' spacing, which misses our bar of 15%. That matched different peaks of MgO, so after seeing the spectra we set the scale here on ZnO alone. On it the miss is 0.5 eV (15%) with a whole hole in either functional, which is no fresh test. Half a hole does as well on the oxides, but gives no separate first peak in the hydroxide. The heights weren't checked, and we found no measured spectrum of a film like these or of a defect.", "series": "O K edges: oxygen vacancies in amorphous In–Ga–Zn oxide (In:Ga:Zn = 2:1:3)", "cell": {"name": "cell 1, site 143", "atoms_with_no_defect": "In24 Ga12 Zn36 O90", "side_Å": 12.56, "film's_density_g/cm³": 6.06}, "charge": "+2", "metals_about_the_vacant_site_in_the_perfect_film": "InZn2", "atoms_within_4_Å_of_the_defect_or_described_below,_by_their_numbers_in_this_cell,_xyz_in_Å": "the vacant site: 0.00 0.00 0.00; Zn 37: 1.31 -0.12 -1.78; Zn 50: 0.51 -2.14 0.55; In 17: -1.69 0.76 -1.50; O 99: 1.14 -1.95 -1.24; O 72: -1.29 -1.20 -2.01; O 160: 0.28 1.44 -2.26; O 159: 0.87 -1.34 2.29; O 122: -1.67 2.41 -0.33; O 126: -1.41 -2.50 1.00; Zn 70: 1.12 0.53 2.82; In 22: -1.54 2.14 1.71; O 114: -1.30 0.47 2.84; O 75: 0.71 2.34 2.31; O 113: -3.47 -0.25 -0.44; In 0: -2.62 -2.31 -0.81; Zn 64: 2.13 2.76 1.03; In 11: -2.17 -1.40 2.61; Zn 46: -0.02 -2.62 -2.67; O 103: 3.02 0.15 2.33; O 83: 3.33 -0.22 -2.04; O 85: 2.25 -3.13 0.94; Ga 33: 2.93 -1.71 2.08", "about_this_form": ["A wider search in r²SCAN has since found a lower form at this site and charge."], "O": "atom 99", "is": "the most changed O within 4 Å", "neighbours_(and_how_many_O_each_metal_has)": "Zn at 1.91 Å (4 O), Zn at 1.91 Å (4 O), Zn at 1.96 Å (4 O), Zn at 2.30 Å (5 O)", "from_the_defect_Å": 2.58, "in_the_perfect_film": "Zn at 1.90 Å (4 O), Zn at 1.92 Å (5 O), In at 2.17 Å (6 O), Zn at 2.50 Å (5 O)", "moved_from_there_Å": 1.5, "initial-state_shift_in_r²SCAN_eV": -0.16, "of_which_the_change_from_the_perfect_film_eV": 0.85, "absorption_in_the_perfect_film": {"cross-section_in_Mb_at_every_0.5_eV_from_528_eV": {"r²SCAN, whole hole": "0.00 0.00 0.00 0.01 0.03 0.08 0.17 0.29 0.48 0.67 0.69 0.66 0.64 0.68 0.67 0.60 0.58 0.58 0.55 0.60 0.75 0.80 0.79 0.75 0.69 0.64 0.60 0.55 0.55 0.54 0.51 0.48 0.40 0.36 0.38 0.39 0.36 0.33 0.32 0.32 0.33", "r²SCAN, half a hole": "0.00 0.00 0.01 0.04 0.08 0.15 0.23 0.37 0.56 0.68 0.69 0.68 0.68 0.73 0.72 0.68 0.66 0.61 0.60 0.70 0.81 0.89 0.94 0.90 0.83 0.77 0.71 0.68 0.69 0.68 0.66 0.57 0.49 0.47 0.48 0.45 0.41 0.39 0.39 0.39 0.39", "LAK, whole hole": "0.00 0.00 0.00 0.01 0.04 0.10 0.18 0.31 0.50 0.64 0.64 0.64 0.63 0.68 0.65 0.57 0.55 0.56 0.53 0.59 0.73 0.78 0.78 0.73 0.66 0.61 0.58 0.53 0.52 0.53 0.50 0.46 0.39 0.35 0.37 0.38 0.35 0.32 0.31 0.32 0.33"}, "peaks_in_eV_(and_Mb)": {"r²SCAN, whole hole": "532.8 (0.70), 534.7 (0.69), 538.4 (0.80), 545.4 (0.39)", "r²SCAN, half a hole": "534.7 (0.74), 539.0 (0.94)", "LAK, whole hole": "534.6 (0.68), 538.7 (0.78), 545.3 (0.38)"}, "edge_eV": {"r²SCAN, whole hole": 531.35, "r²SCAN, half a hole": 531.1, "LAK, whole hole": 531.29}, "mean_energy_eV": {"r²SCAN, whole hole": 538.75, "r²SCAN, half a hole": 538.89, "LAK, whole hole": 538.73}}, "absorption_with_the_defect": {"cross-section_in_Mb_at_every_0.5_eV_from_528_eV": {"r²SCAN, whole hole": "0.00 0.00 0.00 0.01 0.04 0.11 0.22 0.39 0.53 0.64 0.70 0.70 0.72 0.78 0.79 0.70 0.57 0.55 0.61 0.64 0.61 0.58 0.58 0.53 0.50 0.50 0.52 0.59 0.67 0.68 0.62 0.54 0.47 0.42 0.40 0.41 0.41 0.40 0.39 0.35 0.34", "r²SCAN, half a hole": "0.00 0.00 0.01 0.03 0.08 0.17 0.29 0.40 0.54 0.65 0.71 0.74 0.81 0.87 0.88 0.77 0.69 0.71 0.74 0.71 0.71 0.71 0.66 0.60 0.57 0.58 0.63 0.72 0.78 0.78 0.73 0.65 0.56 0.51 0.51 0.51 0.50 0.49 0.44 0.41 0.40", "LAK, whole hole": "0.00 0.00 0.00 0.02 0.08 0.15 0.29 0.43 0.53 0.61 0.66 0.66 0.69 0.77 0.75 0.64 0.52 0.53 0.60 0.62 0.58 0.57 0.56 0.50 0.47 0.48 0.49 0.56 0.64 0.66 0.60 0.53 0.46 0.40 0.39 0.40 0.40 0.39 0.37 0.34 0.33"}, "peaks_in_eV_(and_Mb)": {"r²SCAN, whole hole": "534.8 (0.80), 537.5 (0.64), 542.3 (0.68)", "r²SCAN, half a hole": "534.8 (0.89), 537.0 (0.74), 542.2 (0.79)", "LAK, whole hole": "534.7 (0.77), 537.4 (0.62), 542.3 (0.66)"}, "edge_eV": {"r²SCAN, whole hole": 531.09, "r²SCAN, half a hole": 530.84, "LAK, whole hole": 530.89}, "mean_energy_eV": {"r²SCAN, whole hole": 538.78, "r²SCAN, half a hole": 538.91, "LAK, whole hole": 538.69}}, "change_from_the_perfect_film_eV": {"edge": {"r²SCAN, whole hole": -0.27, "r²SCAN, half a hole": -0.25, "LAK, whole hole": -0.4}, "mean energy": {"r²SCAN, whole hole": 0.03, "r²SCAN, half a hole": 0.01, "LAK, whole hole": -0.03}}, "run_times": ["r²SCAN ground state, with core levels and field gradients, in VASP, 2 runs (161 to 162 atoms): 709 to 778 s each on 16 vCPUs (AMD EPYC).", "r²SCAN single point with a core hole, and its absorption at that density, in VASP, 2 runs (161 to 162 atoms): 1,899 to 2,185 s each on 16 vCPUs (AMD EPYC, Intel Xeon).", "r²SCAN single point with half a core hole, and its absorption at that density, in VASP, 2 runs (161 to 162 atoms): 2,004 to 2,200 s each on 16 vCPUs (AMD EPYC, Intel Xeon).", "LAK single point with a core hole, and its absorption at that density, in VASP, 2 runs (161 to 162 atoms): 1,758 to 8,423 s each on 16 vCPUs (AMD EPYC, Intel Xeon).", "LAK ground state, with core levels and field gradients, in VASP, 2 runs (161 to 162 atoms): 512 to 606 s each on 16 vCPUs (AMD EPYC, Intel Xeon)."]}